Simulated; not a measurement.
{"formula": "Sr4IrO6", "space_group": "R-3c", "property": "effective masses", "method": {"name": "r²SCAN without spin–orbit coupling or phonons, as the bare bands' conductivity masses, averaged over each edge's carriers at 300 K", "program": "The DFT code and BoltzTraP2 26.3.1", "known_error": "We have no test on magnets or on bands as narrow as its electrons', whose masses depend strongly on the functional, and whose real carriers often hop as small polarons."}, "notes": ["A carrier's mass is the harmonic mean over directions.", "The distance to the next band is the least at one k-point, among the states within 0.1 eV of the edge.", "The masses are averaged over magnetic domains.", "A density-of-states mass is that of one band with both spins which would hold as many carriers.", "Spin–orbit coupling on its heavy atoms can change the masses markedly.", "The moments are held in their order, which a real crystal may have lost at 300 K. Another order, even of nearly the same energy, can halve or double a heavy mass.", "Coordinates of k are in the reciprocal axes of the conventional cell.", "The remaining notes are on the crystal's structure and ground state.", "The ground state's two gaps alone don't show whether spin–orbit coupling has inverted the bands.", "The magnetic orders were compared without spin–orbit coupling, which is strong on Ir, and can change which is lowest.", "r²SCAN can choose the wrong magnetic order, or give one to a crystal that really has none."], "caution": "Some of these results are doubtful; see the notes after them.", "values": {"electron_mass_mₑ": 5.2, "electron_masses_by_direction_mₑ": {"in the ab plane": 4.1, "along c": 10}, "electron_density_of_states_mass_mₑ": 4.8, "effective_density_of_conduction_states_at_300_K_per_cm3": 2.6e+20, "conduction_bottom_at": "near k = (0.4, 0, 0.6)", "distance_to_the_next_conduction_band_of_its_spin_eV": 0.0, "distance_to_the_conduction_bottom_of_the_other_spin_eV": 2.57, "hole_mass_mₑ": 2.3, "hole_masses_by_direction_mₑ": {"in the ab plane": 2.0, "along c": 3.8}, "hole_density_of_states_mass_mₑ": 2.5, "effective_density_of_valence_states_at_300_K_per_cm3": 9.9e+19, "valence_top_at": "near k = (0, 0.71, 0.38)", "distance_to_the_next_valence_band_of_its_spin_eV": 0.0, "distance_to_the_valence_top_of_the_other_spin_eV": 0.22}, "structure": {"cell": {"a": 9.759, "c": 11.85}, "sites": [["Sr", "6a", 0, 0, 0.25], ["Sr", "18e", 0.3659, 0, 0.25], ["Ir", "6b", 0, 0, 0], ["O", "36f", 0.0269, 0.1846, 0.4008]], "relaxed_in": "r²SCAN", "starting_structure": "a measured one from the Crystallography Open Database"}, "ground_state": {"method": "r²SCAN", "program": "dft", "energy_above_hull_meV_per_atom": 0, "magnetic_order": "ferromagnetic", "kind_of_order_is_decided_in_this_method": false}, "notes_on_the_results": {"notes": ["HSE06 puts the valence top at Γ, so the holes' masses may differ from these.", "The gap of these bands, 0.15 eV, is well under HSE06's, 1.41, but HSE06 can overstate the gaps of such compounds, so either may be the nearer.", "The real crystal may be a metal, without these band edges.", "The remaining notes are on the crystal's structure and ground state.", "The magnetic order is undecided, since the lowest states are too close to rank with confidence.", "A distortion to a lower symmetry strains the crystal by up to 0.9% and shifts atoms by up to 0.04 Å, which is averaged out in the structure that is given.", "Without a U, the gap in r²SCAN of a compound with moments on an open d shell can be several times too narrow."]}, "run_times": {"this_property": ["r²SCAN single point with band energies, 7 runs (22 atoms, 128 k-points, spin-polarised): from 42 s (bands at 2 k-points) to 2.5 min (bands at 320 k-points) on 16 vCPUs, summing to 10 min.", "BoltzTraP2, band interpolation and Boltzmann transport (22 atoms, 9 bands, 548 irreducible k-points): 20 s on 4 vCPUs (AMD EPYC).", "Together these used 2.7 vCPU-hours."]}}